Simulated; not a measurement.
{"formula": "VMo4Ir5", "space_group": "P4/mmm", "property": "electric field gradients and quadrupole couplings", "method": {"name": "r²SCAN", "program": "dft", "known_error": "These runs use's own PAW data, which differ from the ground state's."}, "notes": ["The gradients are for atoms at rest. Vzz is the tensor's principal value of largest size. A coupling is the size of eQVzz/h, for the isotope's tabulated quadrupole moment Q (Stone, IAEA, INDC(NDS)-0833, 2021). A site's number counts its element's sites in the structure's order.", "Spin–orbit coupling is left out, which can move the gradients at and beside Ir. In our tests it moved some heavy elements' by next to nothing, and Bi's in Bi₂Se₃ by over half."], "caution": "Some of these results are doubtful; see the notes after them.", "values": {"sites": {"V": {"Vzz_1e21_V_per_m2": 1.02, "asymmetry": 0.0, "isotope": "51V", "quadrupole_coupling_size_MHz": 1.28, "highest_NQR_line_MHz": 0.275}, "Mo1": {"Vzz_1e21_V_per_m2": 1.04, "asymmetry": 0.0, "isotope": "95Mo", "quadrupole_coupling_size_MHz": 0.555, "highest_NQR_line_MHz": 0.166}, "Mo2": {"Vzz_1e21_V_per_m2": 1.16, "asymmetry": 0.0, "isotope": "95Mo", "quadrupole_coupling_size_MHz": 0.617, "highest_NQR_line_MHz": 0.185}, "Ir1": {"Vzz_1e21_V_per_m2": 0.6, "asymmetry": 0.0, "Vzz_axis": "along c", "isotope": "191Ir", "quadrupole_coupling_size_MHz": 11.8, "highest_NQR_line_MHz": 5.88}, "Ir2": {"Vzz_1e21_V_per_m2": 4.58, "asymmetry": 0.0, "Vzz_axis": "along c", "isotope": "191Ir", "quadrupole_coupling_size_MHz": 90.3, "highest_NQR_line_MHz": 45.2}, "Ir3": {"Vzz_1e21_V_per_m2": 0.72, "asymmetry": 0.0, "Vzz_axis": "along c", "isotope": "191Ir", "quadrupole_coupling_size_MHz": 14.2, "highest_NQR_line_MHz": 7.12}}}, "structure": {"cell": {"a": 2.748, "c": 19.237}, "sites": [["V", "1a", 0, 0, 0], ["Mo", "2g", 0, 0, 0.1959], ["Mo", "2g", 0, 0, 0.3987], ["Ir", "1d", 0.5, 0.5, 0.5], ["Ir", "2h", 0.5, 0.5, 0.0948], ["Ir", "2h", 0.5, 0.5, 0.2973]], "relaxed_in": "r²SCAN", "starting_structure": "a calculated one from the Alexandria database"}, "ground_state": {"method": "r²SCAN", "program": "dft", "energy_above_hull_meV_per_atom": 30, "magnetic_order": "none", "kind_of_order_is_decided_in_this_method": false}, "notes_on_the_results": {"notes": ["At Ir1, a coarser mesh of k-points changes the gradient by 18%.", "At Ir2, a coarser mesh of k-points changes the gradient by 6%.", "At Ir3, a coarser mesh of k-points changes the gradient by 13%.", "By Löwdin's projections in the DFT code, Ir1's d orbitals hold 7.86 electrons, and dxy + dx²−y² − (dxz + dyz)/2 − dz² is +0.02, with z along the axis of Vzz; Ir2's d orbitals hold 7.90 electrons, and dxy + dx²−y² − (dxz + dyz)/2 − dz² is −0.01, with z along the axis of Vzz; Ir3's d orbitals hold 7.86 electrons, and dxy + dx²−y² − (dxz + dyz)/2 − dz² is +0.02, with z along the axis of Vzz. These counts move charge from anions to cations, so they compare only between sites with like neighbours, and to about 0.03 electron. A positive imbalance makes Vzz more positive, but uneven p orbitals, which aren't counted, often outweigh it.", "The gradient at Ir1, Ir2 and Ir3 is less sure than the known error says.", "At V, Mo1 and Mo2, a coarser mesh of k-points may change the gradient by up to a quarter, or by 0.04 × 10²¹ V/m² where it is small.", "The remaining notes are on the crystal's structure and ground state.", "The magnetic order is undecided, since the lowest states are too close to rank with confidence."]}, "run_times": {"this_property": ["r²SCAN single point with electric field gradients (10 atoms, 2,646 k-points): 1.9 min on 4 vCPUs (Intel Xeon).", "r²SCAN single point with electric field gradients on a coarser k-mesh as a check (10 atoms, 1,296 k-points): 89 s on 4 vCPUs (Intel Xeon).", "r²SCAN single point (10 atoms, 676 k-points): 32 s on 4 vCPUs (AMD EPYC).", "Together these used 16 vCPU-minutes."]}}